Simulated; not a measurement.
{"property": "segregation of a dopant, solute or vacancy to a planar fault", "host": "Pt", "host_structure": "fcc", "fault": "coherent twin boundary on (1 1 1)", "guest": "Ga on a site of Pt", "series": ["Guests on sites of Pt at the coherent twin boundary on (1 1 1) in fcc Pt"], "definition": "A segregation energy is that of the cell with the guest at a site, less that with it at the reference, 9.1 Å from the fault's middle. A negative one means that the fault binds the guest.", "method": "r²SCAN, with plane waves and PAW, in a fixed periodic cell of 192 sites, in which the faults lie 18 Å apart and the guest 9.7 Å from its images. The learned potential PET-MAD, which knows no charge, relaxed 15 starts, with the guest or its neighbours pushed off each site. r²SCAN relaxed every atom, from each ideal site, keeping each start's symmetry. The plane waves faded out smoothly about a cutoff of 570 eV, with Gaussian smearing of 0.2 eV, and energies are taken to zero width. It was relaxed on 4×4×1 k-points, and its energy is on 7×7×2. The DFT code's search for lower electronic states ran on each final structure, on the coarser mesh, and included magnetic ones. PBEsol and RPBE repeated the main sites as single points on r²SCAN's structures, at 330 and 330 eV. The structures were scaled by 0.994 for PBEsol and 1.013 for RPBE, which brings the pure host to that functional's own volume. There is no spin–orbit coupling, and no vibration or temperature. Neighbours are listed out to 3.40 Å, or to 1.22 times the nearest one's distance if that is more.", "known_errors": "No segregation energy has been checked directly. The changes that they imply in an intrinsic fault's energy missed their check against four measured alloys of Cu and Ag, with 5 to 10% of solute: all fell, as measured, but the median error was 75% (8 mJ/m²), and the three of Cu fell too far. Wider or longer cells, or denser k-meshes, moved the energies of ten substitutional solutes in nonmagnetic elemental metals by 0.005 eV (5%) on average, and at most by 0.02. Larger cells weren't tried in compounds. A search with three times the starts and no symmetry changed one of 13 cases drawn at random, none of them an interstitial, by over 0.01 eV. That was Ni in TiN, by 0.06, which can leave its site in several directions. A metal's expansion is an estimate, corrected by the finer mesh's stress and a guessed stiffness, and can differ by 0.05 Å from its relaxed structure's.", "segregation_energy_on_the_site_nearest_the_fault's_middle_eV": {"r2SCAN": 0.013, "PBEsol": 0.0, "RPBE": 0.001}, "agreement": "A method is within 0.01 of zero, so the sign is unsure. They span 0.013, or 279% of their mean size.", "lowest_site_near_the_fault": {"height_ang": -4.57, "segregation_energy_eV": {"r2SCAN": -0.012, "PBEsol": -0.007, "RPBE": -0.009}}, "sites": [{"height_ang": 0.0, "segregation_energy_eV": {"r2SCAN": 0.013, "PBEsol": 0.0, "RPBE": 0.001}, "r2SCAN": {"without_the_guest": {"stacking": "hexagonal", "neighbours_ang": "6 Pt at 2.787, 6 Pt at 2.808", "bader_charge_e": -0.01}, "neighbours_ang": "12 Pt at 2.756", "move_off_the_site_ang": 0.0, "bader_charge_e": 1.02, "segregation_on_the_coarser_mesh_eV": 0.019}}, {"height_ang": -2.3, "segregation_energy_eV": {"r2SCAN": -0.008, "PBEsol": -0.017, "RPBE": -0.015}, "r2SCAN": {"without_the_guest": {"stacking": "cubic", "neighbours_ang": "9 Pt at 2.786, 3 Pt at 2.808", "bader_charge_e": 0.0}, "neighbours_ang": "3 Pt at 2.749, 6 Pt at 2.756, 3 Pt at 2.767", "move_off_the_site_ang": 0.04, "bader_charge_e": 1.03, "segregation_on_the_coarser_mesh_eV": -0.002}}, {"height_ang": -4.57, "segregation_energy_eV": {"r2SCAN": -0.012, "PBEsol": -0.007, "RPBE": -0.009}, "r2SCAN": {"without_the_guest": {"stacking": "cubic", "neighbours_ang": "12 Pt at 2.786", "bader_charge_e": 0.0}, "neighbours_ang": "3 Pt at 2.737, 3 Pt at 2.745, 6 Pt at 2.756", "move_off_the_site_ang": 0.0, "bader_charge_e": 1.04, "segregation_on_the_coarser_mesh_eV": -0.016}}, {"height_ang": -6.85, "segregation_energy_eV": {"r2SCAN": -0.004}, "r2SCAN": {"without_the_guest": {"stacking": "cubic", "neighbours_ang": "12 Pt at 2.787", "bader_charge_e": 0.0}, "neighbours_ang": "6 Pt at 2.742, 6 Pt at 2.757", "move_off_the_site_ang": 0.0, "bader_charge_e": 1.04, "segregation_on_the_coarser_mesh_eV": -0.003}}, {"height_ang": -9.12, "role": "the reference", "stands_at_eV": 0.0, "r2SCAN": {"without_the_guest": {"stacking": "cubic", "neighbours_ang": "12 Pt at 2.787", "bader_charge_e": 0.0}, "neighbours_ang": "6 Pt at 2.744, 6 Pt at 2.756", "move_off_the_site_ang": 0.0, "bader_charge_e": 1.03}}], "change_in_the_fault's_energy_for_each_percent_of_those_sites_mJ_per_m2": {"about": "It's an estimate for dilute guests spread at random, with no segregation. One part sums the energies on the 5 atomic planes of Pt nearest the fault, and is uncertain by about 0.6, from the reference alone. The other is from the fault's own stress, as each per cent changes the lattice by −0.03%, taken as alike along all axes.", "r2SCAN": -1.2, "its_parts": {"from_the_sites": -0.6, "from_the_lattice": -0.6}}, "relaxation_volume_at_the_reference_from_the_cell's_pressure_r2SCAN_ang3": -1.4, "clean_fault_r2SCAN": {"energy_mJ_per_m2": 163, "expansion_along_the_normal_ang": 0.04, "volume_for_each_site_ang3": 15.34}, "perfect_crystal_r2SCAN": {"space_group": "Fm-3m (225)", "unstrained_cell_to_which_the_indices_refer": {"a_ang": 3.942, "b_ang": 3.942, "c_ang": 3.942, "alpha": 90.0, "beta": 90.0, "gamma": 90.0}, "bulk_modulus_at_fixed_shape_and_sites_GPa": 271}, "structures_r2SCAN": {"about": "The atoms are those nearest the guest, in Å from it, with z along the fault's normal.", "cell_ang": [[8.361, -4.827, 0.0], [0.0, 9.655, 0.0], [0.0, 0.0, 36.49]], "at_a_height_of_0.0_ang": ["Ga 0.000 0.000 0.000", "Pt -1.377 0.795 -2.251", "Pt 1.366 2.393 0.000", "Pt -1.377 0.795 2.251", "Pt 0.000 -1.590 -2.251", "Pt 2.756 -0.014 0.000", "Pt 0.000 -1.590 2.251", "Pt 1.377 0.795 -2.251", "Pt 1.377 0.795 2.251", "Pt -1.390 -2.379 0.000", "Pt 1.390 -2.379 0.000", "Pt -2.756 -0.014 0.000", "Pt -1.366 2.393 0.000", "Pt -2.811 -1.623 -2.298", "Pt -2.811 -1.623 2.298", "Pt 2.811 -1.623 -2.298", "Pt 2.811 -1.623 2.298", "Pt 0.000 3.245 -2.298", "Pt 0.000 3.245 2.298", "Pt 4.163 2.404 0.000", "Pt 0.000 -4.807 0.000", "Pt -4.163 2.404 0.000", "Pt -1.393 -0.804 -4.538", "Pt -1.393 -0.804 4.538", "Pt 0.000 1.609 -4.538", "Pt 0.000 1.609 4.538", "Pt 1.393 -0.804 -4.538", "Pt 1.393 -0.804 4.538", "Pt 4.166 0.791 -2.298", "Pt 4.166 0.791 2.298"], "at_the_reference": ["Ga 0.000 0.000 0.000", "Pt 1.375 0.794 -2.238", "Pt -1.375 -0.794 2.238", "Pt 1.375 -0.794 2.238", "Pt 0.000 -1.588 -2.238", "Pt 0.000 1.588 2.238", "Pt -1.375 0.794 -2.238", "Pt 1.378 2.387 0.000", "Pt 2.756 0.000 0.000", "Pt -1.378 -2.387 0.000", "Pt 1.378 -2.387 0.000", "Pt -2.756 0.000 0.000", "Pt -1.378 2.387 0.000", "Pt 2.808 1.621 2.274", "Pt -2.808 -1.621 -2.274", "Pt 0.000 -3.242 2.274", "Pt 2.808 -1.621 -2.274", "Pt -2.808 1.621 2.274", "Pt 0.000 3.242 -2.274", "Pt 1.394 0.805 4.523", "Pt -1.394 -0.805 -4.523", "Pt 0.000 -1.610 4.523", "Pt 1.394 -0.805 -4.523", "Pt -1.394 0.805 4.523", "Pt 0.000 1.610 -4.523", "Pt -4.165 -0.790 2.269", "Pt 2.767 3.212 -2.269", "Pt -2.767 -3.212 2.269", "Pt 4.165 0.790 -2.269", "Pt -1.398 -4.002 -2.269"]}, "run_times": ["r²SCAN relaxation of the perfect crystal, in the DFT code (1 atoms): 16 s on 8 vCPUs (AMD EPYC).", "r²SCAN relaxation of a fault, with single points of it and of the perfect crystal, in the DFT code, in which at least one calculation stopped for want of memory (16 atoms): 1,510 s on 16 vCPUs (Intel Xeon).", "a search of a guest's sites and forms on the learned potential PET-MAD (192 atoms): 98 s on 16 vCPUs (AMD EPYC).", "r²SCAN runs of the wide cell without a guest, in the DFT code (192 atoms): 171 s on 16 vCPUs (Intel Xeon 6975P-C).", "r²SCAN runs of the wide cell without a guest, in the DFT code (192 atoms): 38 s on one H100.", "r²SCAN relaxation and single point of a guest at one site, in the DFT code, 4 runs (192 atoms): 89 to 101 s each on one H100.", "r²SCAN relaxation and single point of a guest at one site, in the DFT code (192 atoms): 2,351 s on 32 vCPUs (AMD EPYC 9755).", "PBEsol search for the perfect crystal's volume, in the DFT code (1 atoms): 5 s on 8 vCPUs (AMD EPYC).", "PBEsol single points on r²SCAN's structures, in the DFT code, 4 runs (192 atoms): 878 to 1,394 s each on 16 vCPUs (AMD EPYC 9755, Intel Xeon).", "RPBE search for the perfect crystal's volume, in the DFT code (1 atoms): 5 s on 8 vCPUs (AMD EPYC).", "RPBE single points on r²SCAN's structures, in the DFT code, 4 runs (192 atoms): 825 to 2,926 s each on 16 vCPUs (Intel Xeon, Intel Xeon 6975P-C)."]}